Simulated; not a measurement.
{"formula": "K4(H2P2O7)2·H2O", "space_group": "C2/c", "property": "electric field gradients and quadrupole couplings", "method": {"name": "r²SCAN", "program": "dft", "known_error": "In our tests on 74 crystals, 83 quadrupole couplings of various elements lay typically 10% from the measured ones, and within 25% four times in five, though small ones can be far off."}, "notes": ["The gradients are for atoms at rest. Vzz is the tensor's principal value of largest size. A coupling is the size of eQVzz/h, for the isotope's tabulated quadrupole moment Q (Stone, IAEA, INDC(NDS)-0833, 2021). A site's number counts its element's sites in the structure's order.", "Our tests had no ²H. Where water or a CH₃, NH₃ or NH₄ group turns, a measured coupling is an average, and can be far smaller.", "The remaining notes are on the crystal's structure and ground state.", "The gap in r²SCAN is typically 20 to 30% too narrow, by our tests."], "caution": "Some of these results are doubtful; see the notes after them.", "values": {"sites": {"K1": {"Vzz_1e21_V_per_m2": -1.29, "asymmetry": 0.31, "Vzz_axis": "at 26° to its shortest bond (to O)", "isotope": "39K", "quadrupole_coupling_size_MHz": 1.88, "highest_NQR_line_MHz": 0.956}, "K2": {"Vzz_1e21_V_per_m2": 1.52, "asymmetry": 0.97, "isotope": "39K", "quadrupole_coupling_size_MHz": 2.22, "highest_NQR_line_MHz": 1.27}, "H1": {"Vzz_1e21_V_per_m2": 3.69, "asymmetry": 0.13, "isotope": "2H", "quadrupole_coupling_size_MHz": 0.255, "highest_NQR_line_MHz": 0.2}, "H2": {"Vzz_1e21_V_per_m2": 2.23, "asymmetry": 0.14, "isotope": "2H", "quadrupole_coupling_size_MHz": 0.154, "highest_NQR_line_MHz": 0.121}, "H3": {"Vzz_1e21_V_per_m2": 2.27, "asymmetry": 0.16, "isotope": "2H", "quadrupole_coupling_size_MHz": 0.157, "highest_NQR_line_MHz": 0.124}, "P1": {"Vzz_1e21_V_per_m2": -6.03, "asymmetry": 0.88}, "P2": {"Vzz_1e21_V_per_m2": 5.87, "asymmetry": 0.98}, "O1": {"Vzz_1e21_V_per_m2": -14.3, "asymmetry": 0.79, "isotope": "17O", "quadrupole_coupling_size_MHz": 8.84, "highest_NQR_line_MHz": 2.42}, "O2": {"Vzz_1e21_V_per_m2": 11.1, "asymmetry": 0.85, "isotope": "17O", "quadrupole_coupling_size_MHz": 6.88, "highest_NQR_line_MHz": 1.86}, "O3": {"Vzz_1e21_V_per_m2": 7.9, "asymmetry": 0.14, "isotope": "17O", "quadrupole_coupling_size_MHz": 4.89, "highest_NQR_line_MHz": 1.46}, "O4": {"Vzz_1e21_V_per_m2": 7.6, "asymmetry": 0.07, "isotope": "17O", "quadrupole_coupling_size_MHz": 4.71, "highest_NQR_line_MHz": 1.41}, "O5": {"Vzz_1e21_V_per_m2": 11.1, "asymmetry": 0.79, "isotope": "17O", "quadrupole_coupling_size_MHz": 6.87, "highest_NQR_line_MHz": 1.88}, "O6": {"Vzz_1e21_V_per_m2": 8.18, "asymmetry": 0.22, "isotope": "17O", "quadrupole_coupling_size_MHz": 5.06, "highest_NQR_line_MHz": 1.5}, "O7": {"Vzz_1e21_V_per_m2": 7.59, "asymmetry": 0.05, "isotope": "17O", "quadrupole_coupling_size_MHz": 4.7, "highest_NQR_line_MHz": 1.41}, "O8": {"Vzz_1e21_V_per_m2": 12.5, "asymmetry": 0.51, "isotope": "17O", "quadrupole_coupling_size_MHz": 7.73, "highest_NQR_line_MHz": 2.21}}}, "structure": {"cell": {"a": 18.031, "b": 6.925, "c": 14.262, "beta": 121.07}, "sites": [["K", "8f", 0.0164, 0.2233, 0.3961], ["K", "8f", 0.2232, 0.4079, 0.3711], ["H", "8f", 0.0494, 0.4122, 0.7868], ["H", "8f", 0.0911, 0.2983, 0.65], ["H", "8f", 0.1461, 0.2398, 0.9665], ["P", "8f", 0.1409, 0.0937, 0.7846], ["P", "8f", 0.1697, 0.4456, 0.0939], ["O", "4e", 0, 0.5009, 0.25], ["O", "8f", 0.0828, 0.1565, 0.6608], ["O", "8f", 0.1112, 0.4856, 0.1377], ["O", "8f", 0.1142, 0.1009, 0.3003], ["O", "8f", 0.148, 0.2394, 0.0389], ["O", "8f", 0.1444, 0.2548, 0.8581], ["O", "8f", 0.1751, 0.4044, 0.5224], ["O", "8f", 0.2354, 0.0826, 0.7962]], "relaxed_in": "r²SCAN", "starting_structure": "a calculated one from the Materials Project"}, "ground_state": {"method": "r²SCAN", "program": "dft", "energy_above_hull_meV_per_atom": 14, "magnetic_order": "none"}, "notes_on_the_results": {"notes": ["Where the asymmetry is near 1, Vzz's sign and axis say little."]}, "run_times": {"this_property": ["r²SCAN single point with electric field gradients (58 atoms, 60 k-points): 24 s on 16 vCPUs (AMD EPYC)."]}}